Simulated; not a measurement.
{"formula": "Ca3Ir3Si8", "space_group": "F-43m", "property": "relaxed structure and formation energy", "method": {"name": "r²SCAN", "program": "dft", "known_error": "On alloys and other crystals with few anions or none in our tests, it missed measured formation enthalpies by 0.05 eV per atom and volumes by 1.5% on average. Its competing phases and elements may have used any of our builds. Put on one zero, their energies agreed within 0.13 meV per atom in nine of ten, but about one magnetic run in fifty ended in another state."}, "notes": ["A learned potential took the relaxation's first steps, and DFT finished it. No distortion of lower symmetry was looked for, except any that an order of spins or orbitals brings, so the crystal may be unstable against one.", "The values with spin–orbit coupling rest on a further run, with no atom moved and the spins started along c. All the others leave it out.", "The hull is built from a list of measured and predicted phases of these elements, in the same method. Most of those were relaxed by a learned potential and then loosely by DFT, which in a few left the potential's cell as it was.", "In our tests the cohesive energies of 22 transition metals missed by 0.4 eV per atom on average, and a compound carries its elements' errors in proportion.", "The states at the Fermi level are averaged over about 0.1 eV.", "A label such as Ca1 counts that element's sites, in the structure's order.", "The formation energy is relative to fcc Ca, fcc Ir and diamond Si.", "Our list of phases has no other structure of this formula, so none was compared.", "r²SCAN can give a metal moments that are too large, or that the real one lacks, and can choose the wrong order."], "caution": "Some of these results are doubtful; see the notes after them.", "structure": {"cell": {"a": 12.544}, "sites": [["Ca", "4a", 0, 0, 0], ["Ca", "4c", 0.25, 0.25, 0.25], ["Ca", "16e", 0.649, 0.649, 0.649], ["Ir", "24f", 0.255, 0, 0], ["Si", "16e", 0.4266, 0.4266, 0.4266], ["Si", "48h", 0.1771, 0.1771, 0.0332]], "relaxed_in": "r²SCAN", "before_relaxation": {"source": "a guess, made by putting other elements into another crystal's structure, and relaxing or resizing it with learned potentials", "space_group": "F-43m", "cell": {"a": 12.585}, "sites": [["Ca", "4a", 0, 0, 0], ["Ca", "4c", 0.25, 0.25, 0.25], ["Ca", "16e", 0.6473, 0.6473, 0.6473], ["Ir", "24f", 0.2533, 0, 0], ["Si", "16e", 0.4262, 0.4262, 0.4262], ["Si", "48h", 0.1776, 0.1776, 0.0322]]}}, "values": {"formation_energy_eV_per_atom": -0.613, "energy_above_hull_meV_per_atom": 98, "cohesive_energy_eV_per_atom": 5.25, "band_gap_eV": 0.0, "states_at_fermi_level_per_eV_per_atom": 0.3, "unenhanced_sommerfeld_coefficient_mJ_per_K2_per_mol_of_atoms": 0.7, "density_g_per_cm3": 6.2, "volume_Å3_per_atom": 17.62, "magnetic_order": "ferromagnetic", "kind_of_order_is_decided_in_this_method": false, "net_moment_μB_per_formula_unit": 0.46, "formation_energy_with_spin_orbit_eV_per_atom": -0.605, "band_gap_with_spin_orbit_eV": 0.0, "states_at_fermi_level_with_spin_orbit_per_eV_per_atom": 0.36, "dimensions_of_bonding": 3, "is_polar": false, "nearest_neighbours_Å": {"Ir–Si": 2.46, "Ca–Ir": 2.9, "Ca–Si": 3.01}, "neighbours": {"Ca1": "12 Si at 3.17 Å and 6 Ir at 3.20 Å", "Ca2": "12 Si at 3.01 Å", "Ca3": "3 Ir at 2.90 Å, 9 Si (3 at 3.10 and 6 at 3.18 Å) and 3 Ca at 3.58 Å", "Ir": "6 Si (4 at 2.46 and 2 at 2.52 Å) and 3 Ca (2 at 2.90 and 1 at 3.20 Å)", "Si1": "3 Ir at 2.52 Å, 3 Si at 2.60 Å and 3 Ca at 3.10 Å", "Si2": "2 Ir at 2.46 Å, 3 Si (2 at 2.55 and 1 at 2.59 Å) and 4 Ca (1 at 3.01, 1 at 3.17 and 2 at 3.18 Å)"}, "lowest_mixture_of_other_formulas": [{"formula": "CaIrSi3", "space_group": "I4mm", "share_of_atoms": 0.536, "formation_energy_eV_per_atom": -0.665, "structure_is_from": "the Materials Project"}, {"formula": "Ca2Ir3Si5", "space_group": "C2/c", "share_of_atoms": 0.357, "formation_energy_eV_per_atom": -0.862, "structure_is_from": "Alexandria"}, {"formula": "CaSi2", "space_group": "R-3m", "share_of_atoms": 0.107, "formation_energy_eV_per_atom": -0.431, "structure_is_from": "the Materials Project"}], "energy_above_that_mixture_meV_per_atom": 98}, "notes_on_the_results": {"notes": ["The relaxed crystal is itself among the listed phases, one built by analogy with a form of Mg₃Ir₃Si₈.", "The magnetic order is undecided, since a rougher run with opposed spins, which are slight within the atomic spheres, ended near or below parallel spins and wasn't followed up.", "Its Fermi level lies about 0.2 eV below a gap of about 0.5 eV, with 1 hole between them for every 28 atoms."]}, "run_times": {"relaxation_and_ground_state": ["The learned potential PET-MAD, first guess at the structure, which DFT may not use (28 atoms): 13 s on 4 vCPUs (Intel Xeon).", "r²SCAN single point, 4 runs (28 atoms): from 19 s (4×4×4 k-mesh, light settings) to 44 s (4×4×4 k-mesh, spin-polarised, light settings) on 4 vCPUs (Intel Xeon), summing to 2.2 min.", "r²SCAN single point, 5 runs: from 29 s (28 atoms, 6×6×6 k-mesh) to 55 s (56 atoms, 32 k-points, spin-polarised, light settings) on 16 vCPUs (Intel Xeon), summing to 3.2 min.", "r²SCAN relaxation, 2 runs (28 atoms, 5×5×5 k-mesh, 5 steps): 23 s and 47 s (spin-polarised) on 16 vCPUs (Intel Xeon).", "r²SCAN single point with band energies, 2 runs (28 atoms, 6×6×6 k-mesh, spin-polarised): 31 s (bands at 6 k-points) and 55 s (bands at 32 k-points) on 16 vCPUs (Intel Xeon).", "r²SCAN single point with density of states (28 atoms, 4×4×4 k-mesh, 8×8×8 k-mesh for the density of states, spin-polarised): 32 s on 16 vCPUs (Intel Xeon).", "r²SCAN+SOC single point with density of states (28 atoms, 4×4×4 k-mesh, 8×8×8 k-mesh for the density of states): 7.7 min on 16 vCPUs (Intel Xeon).", "Together these used 3.9 vCPU-hours."]}}